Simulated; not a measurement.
{"material": "amorphous As₉Se₅₁Te₄₀", "nominal_atomic_percent": {"As": 9.0, "Se": 51.0, "Te": 40.0}, "how_its_cells_were_made": "A learned potential (a NEP) cooled 6 melts of about 100 atoms (starting temperature 1200 K) at 0.7 K/ps, under 0.3 GPa, and another, PET-MAD, annealed them. VASP, in r²SCAN+rVV10 without spin, then relaxed each glass's atoms and volume at 0 K. The melts were cooled under a load, which was chosen to bring six trial glasses near their measured densities. So fast a quench leaves more disorder than a real glass has, and the composition may really crystallise or unmix.", "cell": "Number 3 of 6. One cell's values scatter about the glass's.", "atoms_in_the_cell": {"As": 8, "Se": 50, "Te": 39}, "structure": {"method": "A learned potential's quench, last relaxed in r²SCAN+rVV10 by our DFT code.", "cubic_cell_side_angstrom": 14.622, "positions_angstrom": {"As": [[9.54, 11.41, 14.27], [7.68, 8.48, 7.91], [4.84, 5.77, 1.8], [9.19, 9.89, 2.97], [5.41, 6.12, 9.62], [11.21, 3.05, 6.79], [4.93, 11.82, 13.89], [9.99, 3.67, 12.59]], "Se": [[0.03, 4.56, 2.33], [9.7, 1.62, 2.26], [6.83, 8.01, 10.12], [11.08, 11.32, 2.57], [5.17, 6.23, 4.17], [5.33, 8.35, 13.69], [13.22, 5.91, 0.92], [10.16, 5.54, 14.09], [10.31, 7.65, 2.64], [13.59, 10.18, 7.76], [10.21, 11.81, 5.71], [7.12, 5.71, 1.07], [8.87, 3.05, 6.05], [9.86, 9.4, 8.59], [4.31, 11.4, 10.76], [4.33, 8.09, 1.18], [4.13, 2.85, 4.97], [1.04, 3.97, 13.39], [14.06, 11.82, 0.76], [5.5, 14.13, 7.17], [6.29, 10.41, 7.96], [3.31, 2.37, 1.21], [6.74, 11.45, 5.89], [0.96, 9.67, 5.2], [7.8, 2.74, 13.31], [1.3, 4.16, 6.27], [12.0, 7.33, 4.22], [5.14, 11.9, 1.7], [7.24, 13.54, 11.9], [13.58, 11.14, 12.61], [5.96, 2.89, 3.5], [1.71, 2.29, 10.04], [4.86, 1.65, 7.89], [3.76, 6.92, 8.03], [2.4, 9.51, 3.36], [3.64, 7.93, 12.13], [13.3, 1.32, 2.08], [11.31, 2.15, 13.91], [0.18, 12.58, 3.0], [10.7, 0.63, 7.54], [7.8, 3.63, 9.44], [9.11, 6.98, 12.54], [12.76, 6.85, 7.88], [6.68, 5.0, 7.92], [8.23, 9.71, 0.76], [0.43, 11.82, 8.7], [3.82, 13.13, 4.46], [2.68, 10.9, 14.28], [14.6, 1.07, 7.53], [11.3, 3.47, 9.16]], "Te": [[12.89, 13.96, 8.2], [0.52, 12.89, 11.56], [9.79, 11.89, 8.21], [14.15, 7.71, 12.2], [9.09, 4.72, 4.13], [12.72, 10.93, 5.49], [13.88, 4.93, 11.84], [12.85, 9.67, 1.47], [1.79, 6.58, 9.57], [2.75, 13.01, 2.18], [5.44, 0.96, 1.94], [6.44, 8.4, 4.33], [2.13, 10.24, 11.85], [9.84, 14.59, 4.21], [5.92, 2.02, 10.19], [10.78, 6.09, 6.18], [3.03, 3.46, 11.81], [0.43, 4.24, 8.61], [4.43, 10.29, 4.96], [1.41, 14.49, 13.79], [4.15, 14.39, 13.33], [12.72, 1.02, 12.14], [2.08, 2.28, 3.41], [11.16, 6.03, 9.7], [3.55, 13.79, 10.41], [13.01, 14.37, 4.0], [7.92, 13.59, 14.42], [0.41, 7.58, 0.26], [11.48, 3.29, 3.0], [8.82, 10.73, 11.83], [0.91, 7.03, 5.82], [1.58, 6.4, 3.18], [9.0, 0.16, 10.41], [10.88, 8.86, 12.18], [6.51, 4.91, 13.36], [7.64, 13.25, 2.97], [11.09, 13.44, 11.64], [1.69, 14.42, 5.9], [3.19, 12.76, 7.66]]}}, "density": {"method": "The volume that VASP's r²SCAN+rVV10 gave after the learned potential's quench.", "known_error": "It was about 4% under the measured density in 32 chalcogenide glasses and films.", "g_per_cm3": 5.06}, "thermal_conductivity": {"method": "Calculated by the harmonic theory of Allen and Feldman, in r²SCAN+rVV10 without spin, by our plane-wave PAW DFT code. That relaxed the cell's atoms again at its volume, to 0.003 eV/Å, and found its force constants by perturbation theory, at 300 eV and Γ. They were interpolated to 4×4×4 wavevectors. The long-ranged forces of the Born charges are left out in this cell, where the filled and empty levels at that k-point, which may be a defect's, lie within 0.5 eV, and the levels there are smeared by 0.05 eV. A mode's diffusivity sums its couplings to the others by the heat flux, and we gave that sum's delta function a Gaussian's standard deviation of 0.31 meV, which is four spacings of the lower half of the modes. The modes have Bose–Einstein statistics, and the structure is frozen at every temperature. Anharmonicity, the long free paths of sound waves, any electrons' heat and a film's interfaces are left out.", "known_error": "It usually reads low, and it failed its check on changes. For about 35 chalcogenide glasses and films at room temperature, it gave a median of about 0.75 of the measured value, and 0.6 to 1.15 for eight in ten. Most bulk selenides read about 0.7, as did Ge₂Sb₂Te₅, the best-measured film, while one laboratory's films and two Te-rich glasses mostly read high. It followed the changes among bulk Ge–Ga–Se glasses, but among like tellurides it did worse than assuming none. Other temperatures are unchecked, and many such glasses soften or crystallise below 600 K.", "at_300_k_w_per_m_k": 0.134, "along_x_y_and_z_at_300_k_w_per_m_k": [0.116, 0.139, 0.147], "by_temperature_w_per_m_k": {"100 K": 0.126, "150 K": 0.131, "200 K": 0.133, "250 K": 0.133, "300 K": 0.134, "400 K": 0.134, "500 K": 0.135, "600 K": 0.135}}, "run_times": ["r²SCAN+rVV10 relaxation, perturbation theory and Allen–Feldman sums in our DFT code (97 atoms): 1,115 s on 16 vCPUs (AMD EPYC)."]}